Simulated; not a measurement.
{"formula": "EuPt2", "space_group": "Fd-3m", "property": "surface energy and work function", "of": {"face": "(1 1 0)", "terminations": ["Pt, with EuPt at 1.37 Å beneath it as cut", "EuPt, with Pt at 1.37 Å beneath it as cut"]}, "method": {"name": "r²SCAN on a slab", "program": "dft", "known_error": "In our r²SCAN tests on four faces of Fe and Ni, work functions were 0.25 to 1.0 eV too low, and Fe's mean surface energy matched measurement; other magnets' are untested."}, "notes": ["The slab was started in the crystal's magnetic order, and no other was tried at the face.", "The surface stress is rough: in our test on one face of a metal, it went from 0.8 to 1.9 N/m with the mesh and the thickness.", "The moments are sizes, for each element's outermost atoms, however deep those lie. Each is within a sphere whose radius is about 0.4 of its atom's shortest bond, so a change in that bond at the face changes the value by that alone.", "The cut breaks 33.0 Eu–Pt (3.21 Å), 14.1 Pt–Pt (2.74 Å) and 4.7 Eu–Eu (3.35 Å) bonds per nm², for the two new faces together.", "The slab's two sides differ, so its energy and stress are their means, and any pair of numbers is in the order of the terminations.", "The slab is bare and stoichiometric. A learned potential (PET-OMat) chose its cut and starting positions, from which r²SCAN relaxed it, with its middle held. A reconstruction may have been missed, and no other thickness was tried.", "The values leave out spin–orbit coupling.", "The remaining notes are on the crystal's structure and ground state.", "r²SCAN puts Eu's filled 4f levels too high, which narrows the gap of a compound of divalent Eu or closes it, and its volume can be 5% too small.", "r²SCAN can choose the wrong magnetic order in a metal."], "caution": "The crystal's structure or ground state is in some doubt; see the notes after the results.", "values": {"mean_surface_energy_J_per_m2": 1.57, "work_function_eV": [4.4, 2.97], "mean_tensile_surface_stress_averaged_over_directions_N_per_m": 1.1, "outer_atoms_move_out_from_slab_middle_A": [{"Pt": -0.15}, {"Eu": 0.03, "Pt": -0.22}], "moment_within_spheres_of_topmost_atoms_μB": [{"Eu": 6.71}, {"Eu": 6.88}], "their_moment_within_spheres_in_the_crystal_μB": [{"Eu": 6.82}, {"Eu": 6.82}]}, "structure": {"origin_choice": 2, "cell": {"a": 7.744}, "sites": [["Eu", "8a", 0.125, 0.125, 0.125], ["Pt", "16d", 0.5, 0.5, 0.5]], "relaxed_in": "r²SCAN", "starting_structure": "a measured one from the Crystallography Open Database", "slab": {"atoms": 24, "thickness_A": 11.0, "surface_cell": {"a": 5.48, "b": 7.74, "gamma": 90.0}}}, "ground_state": {"method": "r²SCAN", "program": "dft", "energy_above_hull_meV_per_atom": 0, "magnetic_order": "ferromagnetic"}, "notes_on_the_results": {"notes": ["Another cut of this face gives 1.49 J/m².", "The remaining notes are on the crystal's structure and ground state.", "Spin–orbit coupling takes the ground state's density of states at the Fermi level from 1.00 to 1.24 per eV per atom. So large a change may come from a sharp peak, and is then unreliable."]}, "run_times": {"this_property": ["The learned potential PET-OMat, first guess at the structure, which DFT may not use (6 atoms): 11 s on 4 vCPUs (Intel Xeon).", "The learned potential PET-OMat, screening and relaxations of candidate slabs, 3 runs (at most 96 atoms): from 26 s (1 face) to 90 s (7 faces) on 16 vCPUs, summing to 2.7 min.", "r²SCAN relaxation in a fixed cell, 7 runs (spin-polarised, cell with vacuum): from 58 s (18 atoms, 49 k-points, 4 steps) to 2.7 min (36 atoms, 28 k-points, 5 steps) on 16 vCPUs (AMD EPYC), summing to 11 min.", "r²SCAN single point, 10 runs (spin-polarised): from 55 s (12 atoms, 833 k-points) to 3.0 min (36 atoms, 60 k-points, cell with vacuum) on 16 vCPUs, summing to 18 min.", "r²SCAN single point, 3 runs (6 atoms, spin-polarised): from 1.9 min (1,500 k-points) to 3.5 min (1,680 k-points) on 4 vCPUs (AMD EPYC), summing to 7.5 min.", "Together these used 9.0 vCPU-hours.", "These runs were for 7 cuts of its faces together."]}}